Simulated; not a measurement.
{"formula": "GdScO3", "space_group": "Pnma", "property": "relaxed structure and ground state", "method": {"name": "LAK", "program": "VASP 6.6.1", "in_general": "The crystal is relaxed with density functional theory in VASP, a plane-wave PAW code, using LAK, a meta-GGA functional, with spin. DFT starts from a learned potential's guess (PET-MAD or PET-OMat) where that lies near the starting structure, and from the starting structure too where the guess goes far. A few collinear magnetic orders are tried wherever a moment survives, and the relaxation keeps the starting symmetry unless such an order lowers it. All this is at 0 K, for perfectly ordered crystals, without zero-point energy, spin–orbit coupling, a Hubbard U or long-range dispersion forces. VASP gives the energies, forces and stresses, and our own optimiser moves the atoms and the cell, with the stress corrected for the finite cutoff."}, "structure": {"cell": {"a": 5.796, "b": 8.009, "c": 5.526}, "sites": [["Gd", "4c", 0.0595, 0.25, 0.4831], ["Sc", "4a", 0, 0, 0], ["O", "4c", 0.4496, 0.25, 0.6212], ["O", "8d", 0.1953, 0.5632, 0.6928]], "relaxed_in": "LAK", "starting_structure": "a measured one from the Crystallography Open Database", "before_relaxation": {"space_group": "Pnma", "cell": {"a": 5.742, "b": 7.926, "c": 5.482}, "sites": [["Gd", "4c", 0.0594, 0.25, 0.4839], ["Sc", "4a", 0, 0, 0], ["O", "4c", 0.4494, 0.25, 0.6201], ["O", "8d", 0.1956, 0.5623, 0.6927]]}}, "values": {"volume_Å3_per_atom": 12.83, "density_g_per_cm3": 6.48, "formation_energy_eV_per_atom": -3.784, "band_gap_eV": 4.89, "least_direct_gap_eV": 4.89, "magnetic_order": "antiferromagnetic", "net_spin_moment_μB_per_formula_unit": 0.0, "largest_atomic_spin_moment_μB": 6.91}, "measured": ["Measured at an unlisted temperature: a = 5.742 Å, b = 7.926 Å and c = 5.482 Å (Zhurnal Neorganicheskoi Khimii 32, 2087, 1987; COD 1539552). The relaxed volume is 2.8% larger. In the measured cell, the relaxed fractional coordinates put every atom within 0.01 Å of its measured place."], "notes_on_the_results": {"notes": ["Relaxed GdScO₃: space group Pnma, 20 atoms in the primitive cell, 12.83 Å³ per atom, 6.48 g/cm³", "Neighbours: Gd has 8 O at 2.28 to 2.87 Å [1 more O at 3.40 Å]. Sc has 6 O (2 at 2.10, 2 at 2.12 and 2 at 2.13 Å) [ScO₆ octahedron]. O1 has 2 Sc at 2.13 Å and 2 Gd at 2.28 and 2.39 Å. O2 has 2 Sc at 2.10 and 2.12 Å and 3 Gd (1 at 2.32, 1 at 2.61 and 1 at 2.87 Å). The shortest Gd–Sc distance is 3.25 Å and Gd–Gd 3.88 Å.", "Formation energy: −3.784 eV per atom, from ferromagnetic hcp Gd (space group P6_3/mmc), hcp Sc (space group P6_3/mmc, ferromagnetic in LAK, unlike the real metal) and O₂ molecules.", "Magnetism: antiferromagnetic, with no net moment. Spins are opposed in all of the Gd–Gd pairs at 3.88 Å and in all at 4.07 Å. The spins form alternating (110) layers, 2.3 Å apart. The pairs that O bridges at over 140° are Gd–O–Gd at 5.34 Å (154°), all parallel. The moments within atomic spheres, whose radii are about 0.4 of each atom's shortest bond and so grow with it, are Gd ±6.91 μB.", "No state is clearly lower than this one, of those found from 14 collinear starts. On the structure relaxed from parallel spins, rougher runs with fewer k-points give the states these energies in meV per Gd, by the share of Gd–Gd pairs that are opposed: half at 3.88 Å, half at 4.07 Å, half at 4.14 Å and half at 5.34 Å, −4.0; all at 3.88 Å, half at 4.07 Å, all at 4.14 Å and half at 5.34 Å, −1.5; none at 3.88 Å, half at 4.07 Å, all at 4.14 Å and half at 5.34 Å, −0.9; all at 3.88 Å, half at 4.07 Å, none at 4.14 Å and half at 5.34 Å, −0.9; this order (all at 3.88 Å, all at 4.07 Å, all at 4.14 Å and none at 5.34 Å), −0.9; all at 3.88 Å, none at 4.07 Å, all at 4.14 Å and all at 5.34 Å, −0.7; parallel, 0. With the full k-points, and relaxed only where that promised a gain, this state lies 0.9 meV per Gd below parallel spins. This order promised next to none, so its structure is the one to which the parallel start relaxed. The list leaves out further states, from −0.9 up.", "Band gap (LAK): 4.89 eV, direct, at Γ."]}, "run_times": {"this_calculation": ["VASP, LAK single point, 8 runs (20 atoms, spin-polarised, light settings): from 11 min (24 k-points) to 13 min (32 k-points) on 4 vCPUs, summing to 91 min.", "VASP, LAK single point, 12 runs (spin-polarised): from 9.2 min (40 atoms, 12 k-points, light settings) to 27 min (40 atoms, 16 k-points, light settings) on 16 vCPUs, summing to 3.7 h.", "VASP, LAK single point, 2 runs (40 atoms, spin-polarised): 72 min (48 k-points) and 3.1 h (54 k-points) on 32 vCPUs (Intel Xeon).", "The learned potential PET-OMat, finite-difference Hessian to precondition DFT's relaxation (20 atoms): 11 s on 4 vCPUs (Intel Xeon).", "VASP, LAK relaxation (20 atoms, 24 k-points, spin-polarised, 4 steps): 24 min on 16 vCPUs (AMD EPYC).", "VASP, LAK single point with band energies (20 atoms, 96 k-points, bands at 76 k-points, spin-polarised): 31 min on 16 vCPUs (Intel Xeon).", "Together these used 216 vCPU-hours."]}}